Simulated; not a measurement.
{"formula": "MgCuAg2", "space_group": "Fm-3m", "property": "orbital make-up of the electronic states", "method": {"name": "r²SCAN, with Löwdin's projections of the states", "program": "our DFT code", "known_error": "In our tests on 61 crystals, our DFT code and VASP agreed within 0.05 eV on a centre and 1 point on a share nine times in ten, but another choice of orbitals often changes a share by 10 to 60% of itself, and typically moves a centre by 0.1 eV, or by 0.3 for an early metal's d and 0.7 for a metal's p."}, "notes": ["Our DFT code projects the states on free atoms' orbitals, made orthogonal by Löwdin's method, and our own script averages over energy, so counts and shares are approximate.", "A shell's centre is the mean energy of the middle 80% of its filled states, over all its element's atoms, and its marks are the means around their 10% and 90% points. Its count includes its share of the bonds, so a formally empty shell has one too.", "Energies are from the Fermi level, and states are counted down to −12 eV. A shell may have gaps between its marks, so its centre is a mean and needn't be a level. Weight in a distant band can pull a mark far out, and the centre too.", "Densities of states are of both spins, and are converged to about 5%, except beside narrow peaks and in dips. Those at the Fermi level are averaged over about 0.1 eV, so beside a steep edge they take in its tail."], "caution": "Some of these results are doubtful; see the notes after them.", "values": {"filled_shells": {"Cu 3d": {"electrons_per_atom": 9.8, "centre_eV": -2.56, "lower_mark_eV": -3.8, "upper_mark_eV": -2.2}, "Ag 4d": {"electrons_per_atom": 9.9, "centre_eV": -5.31, "lower_mark_eV": -6.2, "upper_mark_eV": -4.0}}, "states_at_the_fermi_level_per_eV_per_atom": 0.29, "mean_states_per_eV_per_atom_in_ranges_from_the_fermi_level": {"−1.5 to 0 eV": 0.31, "−0.3 to 0 eV": 0.3, "0 to 0.3 eV": 0.28, "0 to 1.5 eV": 0.26}, "shares_at_the_fermi_level_percent": {"Cu 3d": 7, "Ag 4d": 6, "the rest": 87}, "states_at_the_fermi_level_per_eV_per_atom_of_its_element": {"Cu 3d": 0.079, "Ag 4d": 0.035}}, "structure": {"cell": {"a": 6.336}, "sites": [["Mg", "4a", 0, 0, 0], ["Cu", "4b", 0.5, 0.5, 0.5], ["Ag", "8c", 0.25, 0.25, 0.25]], "relaxed_in": "r²SCAN", "starting_structure": "a calculated one from the Alexandria database"}, "ground_state": {"method": "r²SCAN", "program": "our DFT code", "energy_above_hull_meV_per_atom": 79, "magnetic_order": "none"}, "notes_on_the_results": {"notes": ["Within 1.5 eV of the Fermi level the density of states, per eV and atom and averaged over about 0.1 eV, is highest (0.32) at −0.70 eV. Within 1.5 eV of the Fermi level it is lowest (0.22) at the upper end of that range.", "The rest of the states lies in shells that aren't named, such as most elements' outer s, or in no orbital, as between the atoms. At the Fermi level it is so large that the named shells are a poor description. Most metals' empty p shells aren't projected on, so their neighbours' counts and shares take in part of that weight."]}, "run_times": {"this_property": ["Our DFT code, r²SCAN single point with density of states (4 atoms, 10×10×10 k-mesh, 18×18×18 k-mesh for the density of states): 22 s on 4 vCPUs (Intel Xeon)."]}}